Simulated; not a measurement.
{"formula": "CuMg6ZnO8", "space_group": "P4/mmm", "property": "magnetic moments under pressure", "method": {"name": "r²SCAN, from cells of slightly less and more volume with the shape and atoms relaxed, at 0 K", "program": "dft", "known_error": "In our tests of r²SCAN on three strongly magnetic metals, the net moment's fall with pressure was within 12% of the measured one in two of them, but three times too small in YFe₂, and in 29 crystals whose d ln m/d ln V was 1 or more, another meta-GGA found no magnetic order in half, and typically differed by a factor of two in the rest."}, "notes": ["The remaining notes are on the crystal's structure and ground state.", "Without a U, r²SCAN can turn an insulating oxide or halide with moments into a metal.", "r²SCAN can give a metal moments that are too large, or that the real one lacks, and can choose the wrong order."], "caution": "The crystal's structure or ground state is in some doubt; see the notes after the results.", "values": {"log_moment_slope_with_log_volume": 0.28, "hydrostatic_bulk_modulus_GPa": 174}, "structure": {"cell": {"a": 4.22, "c": 8.397}, "sites": [["Cu", "1a", 0, 0, 0], ["Mg", "1c", 0.5, 0.5, 0], ["Mg", "1d", 0.5, 0.5, 0.5], ["Mg", "4i", 0, 0.5, 0.248], ["Zn", "1b", 0, 0, 0.5], ["O", "2e", 0, 0.5, 0.5], ["O", "2f", 0, 0.5, 0], ["O", "2g", 0, 0, 0.2481], ["O", "2h", 0.5, 0.5, 0.25]], "relaxed_in": "r²SCAN", "starting_structure": "a calculated one from the Materials Project"}, "ground_state": {"method": "r²SCAN", "program": "dft", "energy_above_hull_meV_per_atom": 30, "magnetic_order": "antiferromagnetic", "kind_of_order_is_decided_in_this_method": false}, "notes_on_the_results": {"notes": ["With 2% less and more volume (steps of 0.02 in ln V), and the shape and atoms relaxed, in the same magnetic order, the pressure changes by +3.62 and −3.33 GPa, which is a bulk modulus of 174 GPa. Each 1% of volume changes a by 0.34% and c by 0.32%.", "The integral of the spin density's size, which is 0.07 μB per atom, changes by −0.66% when squeezed and by +0.47% when stretched, so d ln m/d ln V is 0.28.", "The remaining notes are on the crystal's structure and ground state.", "Learned potentials relaxed some other structures of this formula and put them higher, and DFT didn't calculate them, so one may still be lower.", "The magnetic order is undecided, since the lowest states are too close to rank with confidence.", "The Cu ions lie on a symmetry axis and, by a rough count from the net moment, may have their d level partly filled, and no run started from a Jahn–Teller distortion that alternates from ion to ion. So r²SCAN could have missed a gap that needs such a distortion, or an order of the orbitals or charges.", "The ground state's Fermi level lies about 1.2 eV below a gap of about 1.1 eV, with 2 holes between them for every 32 atoms."]}, "run_times": {"this_property": ["r²SCAN relaxation in a fixed cell, 5 runs (32 atoms, 288 k-points, spin-polarised): from 31 s (3 steps) to 38 s (4 steps) on 16 vCPUs (AMD EPYC), summing to 2.8 min."]}}